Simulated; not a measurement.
{"formula": "MgGa2GeN4", "space_group": "I-42m", "property": "point defect", "of": {"defect": "Mg on Ga's site"}, "method": {"name": "DD-RSH-CAM supercell at one k-point, with the atoms held where r²SCAN left them after a search in PBEsol, and corrected for its size", "program": "VASP 6.6.1, with our DFT code for the band gap and the permittivities, and pydefect 0.10.1 for the correction", "known_error": "This sort of defect wasn't checked systematically, but donors' levels deeper than 0.1 eV were 0.4 eV from measured ones on average, and anion vacancies' 0.2 eV."}, "notes": ["Charges from +1 to −1 were calculated, in a supercell of 80 atoms whose images lie 9.9 Å apart. There, at one mean-value k-point, away from Γ, VASP relaxed ten defect structures with PBEsol, and then, with r²SCAN, the best at each charge that the defect held. A relaxation stops, often at its first step in the second functional, once it is predicted to gain under 4 meV more in the first or 8 meV in the second, and that gain is counted. One that runs out of steps may have up to 50 meV left. The size correction (after Kumagai and Oba) uses a static permittivity of 9.1 to 9.7 by axis.", "Only the nearest neighbours are listed, so longer bonds may be left out.", "The remaining notes are on the crystal's structure and ground state.", "The gap in r²SCAN is typically 20 to 30% too narrow, by our tests."], "structure": {"cell": {"a": 4.574, "c": 8.815}, "sites": [["Mg", "2a", 0, 0, 0], ["Ga", "4d", 0, 0.5, 0.25], ["Ge", "2b", 0, 0, 0.5], ["N", "8i", 0.2319, 0.2319, 0.3742]], "relaxed_in": "r²SCAN", "starting_structure": "a calculated one from the Alexandria database"}, "values": {"host_band_gap_eV": 3.94, "stable_charges": [0, -1], "further_charges_may_be_stable": true, "transition_levels": [{"charges": "0/-1", "above_valence_band_eV": 0.89, "below_conduction_band_eV": 3.06}]}, "ground_state": {"method": "r²SCAN", "program": "our DFT code", "energy_above_hull_meV_per_atom": 24, "magnetic_order": "none"}, "notes_on_the_results": {"notes": ["VASP then ran DD-RSH-CAM on two of the defect's structures and on the perfect cell, with the atoms held. Those are the states that were stable in r²SCAN or might become so, and the hybrid hasn't tested any other charge. The valence-band top is the perfect cell's highest level, moved by r²SCAN's step from its k-point to the true top, and the gap of 3.9 eV is DD-RSH-CAM's by our DFT code. DD-RSH-CAM's share of exact exchange falls from 100% at short range to 20% at long range, which is the inverse of the crystal's electronic permittivity, and is half way between at 0.3 Å.", "As the Fermi level rises through the gap, the defect's charge goes from 0 to −1. (0/−1) lies 0.89 eV above the valence-band top and 3.06 eV below the conduction-band bottom. No positive state was found to be stable in the gap (but no starting structure put a second hole into the first one's distortion).", "Counting from the valence-band top, the study from r²SCAN's energies, in HSE06's gap of 3.4 eV, has (0/−1) at 0.60 eV. That puts (0/−1) 2.82 eV below HSE06's conduction-band bottom. That study's energy at a charge of 0 isn't plain r²SCAN's, whose self-interaction tends to spread a carrier. The trapped hole's energy is taken from its orbital, as calculated in the same structure without that carrier.", "At a charge of −1, it has 4 N at 2.04 Å, where Ga had 4 N at 1.96 Å. At a charge of 0, with one unpaired electron and 64% of the atoms' spin on one N, it has 4 N at 2.01 to 2.13 Å, where Ga had 4 N at 1.96 Å.", "With self-interaction taken out, the study in r²SCAN traps a hole 0.60 eV from the valence-band top, at a charge of 0. Methods can differ by half an eV or more on such a carrier, even on one structure."]}, "run_times": {"this_property": ["Our DFT code, r²SCAN DFPT permittivity and Born charges with their ground state (8 atoms, 147 k-points, further k-points of its own for the field's response): 25 s on 4 vCPUs (AMD EPYC).", "Our DFT code, RPA@r²SCAN dielectric matrix at one q-point with its ground state (8 atoms, 9 k-points, 828 empty bands, 150 eV screening cutoff): 22 s on 4 vCPUs (AMD EPYC).", "Our DFT code, DD-RSH-CAM single point (8 atoms, 5×5×5 k-mesh): 19 s on 16 vCPUs (AMD EPYC).", "Our DFT code, DD-RSH-CAM's screened stand-in single point with band energies (8 atoms, 5×5×5 k-mesh, bands at 1 k-point): 36 s on 16 vCPUs (AMD EPYC).", "Our DFT code, r²SCAN single point (8 atoms, 5×5×5 k-mesh): 6 s on 4 vCPUs (AMD EPYC).", "Our DFT code, HSE06 single point with band energies (8 atoms, 5×5×5 k-mesh, bands at 1 k-point): 22 s on 16 vCPUs (AMD EPYC).", "Our DFT code, r²SCAN single point with band energies (8 atoms, 245 k-points, bands at 4 k-points): 7 s on 4 vCPUs (AMD EPYC).", "Our DFT code, r²SCAN DFPT Γ-point phonons, permittivity and Born charges with their ground state (8 atoms, 147 k-points, further k-points of its own for the field's response): 18 s on 16 vCPUs (AMD EPYC).", "pydefect, finite-size charge corrections, 13 runs: 2 to 4 s each on 4 vCPUs (AMD EPYC), summing to 37 s.", "Its runs, timed or not, include those on the perfect crystal, and the semilocal search for the defect's structures."]}}